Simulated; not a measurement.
{"formula": "La2HfZrP4", "space_group": "P2/m", "property": "Bader charges", "method": {"name": "r²SCAN, with Bader's analysis of the density", "program": "our DFT code", "known_error": "In our tests on over 100 crystals, our DFT code's and VASP's mean charges of an element differed by 0.01 e in the median, and by about 0.3 e at most, in perchlorates, where our DFT code's match a calculation with all the electrons."}, "notes": ["A Bader charge is not an oxidation state: in a salt it's usually smaller, and in an alloy it also counts how the atoms share the space.", "Our own script averages the atoms' charges, and gives any maximum of the density on a bond between two like atoms of a non-metal or metalloid to those atoms.", "Electrons between the atoms, as in an electride, count as an atom's unless the density has a maximum there.", "The values leave out spin–orbit coupling."], "structure": {"cell": {"a": 6.822, "b": 3.938, "c": 7.01, "beta": 108.93}, "sites": [["La", "1a", 0, 0, 0], ["La", "1e", 0.5, 0.5, 0], ["Hf", "1f", 0, 0.5, 0.5], ["Zr", "1g", 0.5, 0, 0.5], ["P", "2m", 0.2364, 0, 0.716], ["P", "2n", 0.2587, 0.5, 0.2828]], "relaxed_in": "r²SCAN", "starting_structure": "a calculated one from the Alexandria database"}, "values": {"mean_charges_e": {"La": 1.57, "Hf": 1.89, "Zr": 1.83, "P": -1.71}, "mean_basin_volumes_Å3": {"La": 21.4, "Hf": 14.1, "Zr": 14.2, "P": 26.8}}, "ground_state": {"method": "r²SCAN", "program": "our DFT code", "energy_above_hull_meV_per_atom": 31, "magnetic_order": "none"}, "run_times": {"this_property": ["Our DFT code, r²SCAN single point with Bader charges (8 atoms, 490 k-points): 11 s on 16 vCPUs (AMD EPYC)."]}}